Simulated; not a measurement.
{"material": "amorphous SiO₂/largely crystalline HfO₂ with an oxide layer of 75% Tb and 25% Sc", "family": "dipole layers between amorphous silica and largely crystalline hafnia", "design": {"dopant": "Sc", "codopant": "Tb", "share": 75}, "added_cations_1e14_per_cm2": {"Sc": 1.81, "Tb": 5.44}, "method": "Learned potentials made this structure. NEP89 quenched the two films, and PET-MAD relaxed them, and then, with every mass set to 25 u, melted the middle of the stack at 5000 K, held it at 3200 K for 4.5 ps, cooled it to 1400 K in 9 ps and then to 100 K, and relaxed it. r²SCAN in our DFT code at 500 eV (PAW, Γ point, dipole correction) then relaxed it for up to 12 steps, towards 0.12 eV/Å. Atoms tagged 0 stayed where the potentials put them, and those tagged 2 moved as one body. The undoped stacks' and crystalline oxides' values were calculated beforehand in our DFT code, with the same PAW files. A threshold shift is the vacuum step of a blank, which is the same stack with a layer of HfO₂, less this stack's. The learned potential is poor for open 4f shells, so it melted Y in place of Tb, and only the DFT relaxation tells the two apart. There Tb is trivalent, with its 4f electrons held in the core, so their levels are left out of the gap.", "check_against_measurements": "This method missed its check: for six elements, differences between mean shifts were 0.32 V off, where 0.25 was allowed and predicting no change gives 0.44. That supports a large change's direction, and not its size. The other quantities are unchecked. Measured with Sc alone, in other stacks: −0.05 V for a whole film of its oxide, with fixed charge taken out (Adachi et al., ECS Transactions 11(4), 157, 2007). No measured shift was compared for Tb.", "limits": "There is no silicon channel, gate metal or fixed charge, and the layer was put at the interface by hand. The potentials have no explicit long-range electrostatics. PET-MAD's energies favour large dipoles more than r²SCAN's do, so it probably exaggerates differences between layers. The slab's free faces can set its gap. The melt's height is fixed by an assumed volume for each oxide, which the added thickness mostly repeats.", "note": "This is one small glass. Its step scatters from glass to glass by 0.6 to 1.2 V, depending on the layer, so only the mean of many is a prediction. A state's shares are as our DFT code divides it among the atoms, and another division would give other shares.", "caution": "Some of these results are doubtful; see the notes after them.", "zero_of_the_shifts": "The blank only adds HfO₂ to HfO₂, which should shift nothing, yet its vacuum step lies 0.26 ± 0.05 V from that of the stack with no layer, for an unknown cause. So the zero of these shifts is unsure by about that much, and those from the blank were mostly more negative than the measured ones. This layer's mean shift is negative from the blank and positive from the stack with no layer, so the calculation doesn't show which way it moves a threshold.", "threshold_shift_of_all_cells_V": {"mean": -0.254, "standard_error": 0.078, "cells": 127, "mean_from_the_stack_with_no_layer": 0.014}, "r2SCAN": {"vacuum_step_hafnia_less_silica_eV": -0.764, "slab_gap_eV": 3.754, "highest_filled_state_shares": {"O": 0.95, "Si": 0.0, "Hf": 0.05, "Tb": 0.0, "Sc": 0.0}, "lowest_empty_state_shares": {"O": 0.41, "Si": 0.0, "Hf": 0.51, "Tb": 0.06, "Sc": 0.01}, "threshold_shift_V": -0.698, "largest_force_left_eV_per_angstrom": 0.118, "dopants": {"Sc": {"effective_coordination_number": 4.76, "oxygen_bond_angstrom": 2.037, "share_of_its_oxygens_on_Si": 0.12, "share_of_its_oxygens_on_Hf": 0.62}, "Tb": {"effective_coordination_number": 5.14, "oxygen_bond_angstrom": 2.28, "share_of_its_oxygens_on_Si": 0.48, "share_of_its_oxygens_on_Hf": 0.48}}, "Si_O_Si_bridges": 43, "oxygens_on_one_Si": 10, "O_O_bonds": 0}, "structure_from_the_learned_potentials": {"cell_angstrom": [10.5, 10.5, 29.0], "elements": "O Si O O O O O O O O O O O Si Si Si O O Si Si O O O O Si Si O Si Si O Si O Si O O O O Si O Si Si O O O Si O O O O O Si O O O O O O O Si O Si O Si O O Si Si Si Si O O O Hf O O Hf Hf O O O O O O O O O O O O Hf O O O Hf O Hf O O O O O O Hf O Hf O O Hf Hf Hf O O Hf O O O Hf Hf O O O O Hf O Hf Hf O Hf O Hf O Hf O O Hf Hf O O O Hf O O O Hf Tb Sc O O Tb O O O Sc O O O Tb Tb O O Tb O Tb O", "tags": "01100111000100001100110111110001100100111000001010010110000111100011001111121122222111212221111211212221112211212222112211212122112221122211121211111111111111111111", "positions_angstrom": [[9.02, 7.674, 6.015], [10.028, 7.675, 11.286], [3.077, 7.005, 10.715], [6.569, 7.898, 8.624], [5.704, 0.952, 7.666], [2.09, 8.554, 18.076], [9.588, 4.835, 12.462], [2.421, 1.942, 9.418], [7.184, 9.766, 6.077], [5.627, 4.313, 5.448], [6.888, 3.154, 7.333], [1.179, 3.388, 11.377], [9.786, 10.264, 5.974], [10.114, 6.482, 6.353], [3.222, 9.884, 6.295], [6.782, 3.162, 5.705], [0.053, 9.212, 11.168], [9.497, 2.26, 11.98], [4.653, 4.762, 6.714], [9.652, 3.538, 5.989], [5.595, 6.159, 10.308], [0.601, 6.664, 10.51], [3.261, 10.345, 7.847], [5.832, 2.743, 9.698], [4.614, 7.102, 11.154], [1.988, 6.308, 9.725], [2.254, 9.967, 10.231], [1.501, 9.744, 11.652], [9.175, 4.836, 8.611], [6.327, 1.685, 5.214], [5.993, 0.391, 6.142], [7.148, 9.898, 10.233], [0.087, 1.61, 13.058], [0.166, 2.249, 5.848], [3.303, 5.57, 6.29], [6.265, 2.807, 17.101], [5.41, 5.811, 7.68], [2.508, 6.942, 6.707], [2.076, 8.796, 12.85], [5.194, 2.332, 11.143], [7.822, 8.712, 9.353], [2.224, 7.022, 8.299], [3.272, 8.268, 6.214], [9.987, 6.098, 7.945], [8.67, 9.215, 6.505], [1.891, 0.118, 5.673], [8.64, 7.725, 10.395], [4.352, 3.371, 7.551], [4.938, 0.708, 11.033], [10.084, 5.055, 5.542], [0.534, 0.724, 6.377], [9.682, 4.161, 9.959], [1.067, 7.062, 5.995], [1.282, 0.667, 12.449], [6.198, 2.64, 12.329], [8.748, 9.251, 8.127], [8.274, 3.358, 5.133], [9.363, 3.619, 7.572], [5.638, 2.512, 8.139], [3.782, 3.156, 11.25], [5.979, 10.005, 11.368], [5.123, 8.604, 11.342], [10.085, 3.747, 11.447], [4.597, 10.316, 5.574], [0.81, 0.624, 8.006], [6.348, 6.304, 8.88], [2.431, 3.268, 10.353], [5.499, 6.385, 13.917], [2.168, 0.381, 8.896], [7.698, 5.417, 8.875], [6.594, 10.244, 12.842], [2.33, 4.72, 9.568], [0.257, 7.626, 17.251], [10.366, 0.46, 19.271], [7.17, 8.627, 20.301], [1.941, 0.844, 23.434], [1.817, 9.844, 19.692], [4.935, 7.688, 18.598], [3.69, 7.243, 23.866], [3.69, 10.05, 23.807], [7.188, 10.052, 23.814], [7.191, 1.993, 23.865], [3.69, 4.8, 23.812], [6.805, 0.642, 15.345], [7.12, 6.187, 19.389], [0.667, 2.782, 13.95], [8.93, 4.847, 21.858], [3.836, 5.747, 17.376], [8.939, 7.568, 22.051], [8.939, 0.846, 23.437], [5.438, 10.095, 21.853], [7.453, 0.19, 19.034], [2.717, 4.812, 14.81], [5.528, 9.504, 19.586], [0.279, 8.685, 20.281], [1.94, 6.094, 23.439], [3.996, 9.466, 15.937], [8.987, 5.007, 17.871], [8.929, 10.095, 21.852], [2.189, 0.839, 18.403], [7.188, 4.802, 23.82], [5.439, 4.846, 21.857], [5.441, 0.845, 23.438], [9.13, 7.959, 18.478], [5.15, 5.643, 18.967], [3.658, 9.223, 20.249], [3.69, 1.991, 23.864], [0.191, 3.431, 22.339], [0.276, 1.141, 17.441], [1.635, 4.393, 18.957], [1.938, 4.842, 21.856], [8.827, 1.888, 17.157], [3.692, 8.68, 22.336], [1.941, 2.316, 22.047], [5.44, 7.568, 22.053], [1.937, 10.091, 21.851], [3.525, 7.735, 16.918], [8.623, 4.852, 19.846], [0.188, 10.05, 23.804], [0.191, 7.243, 23.864], [10.413, 9.66, 16.727], [1.118, 3.162, 17.381], [0.191, 8.68, 22.334], [7.337, 3.529, 20.15], [7.19, 3.436, 22.341], [8.954, 9.563, 19.775], [7.192, 7.244, 23.867], [3.691, 3.431, 22.338], [0.088, 3.893, 20.102], [7.674, 6.999, 17.444], [0.192, 1.991, 23.863], [8.939, 6.097, 23.442], [5.442, 2.318, 22.052], [6.4, 5.36, 17.115], [8.022, 3.721, 16.755], [5.441, 6.096, 23.442], [8.94, 2.319, 22.05], [0.189, 4.801, 23.81], [4.453, 7.077, 14.995], [6.859, 0.939, 17.294], [3.613, 4.412, 19.601], [1.94, 7.565, 22.049], [8.336, 3.771, 14.863], [7.19, 8.685, 22.338], [5.973, 9.215, 14.81], [3.433, 0.711, 16.817], [4.468, 6.412, 12.634], [5.996, 4.932, 14.264], [7.622, 1.747, 13.594], [9.656, 0.582, 13.918], [1.669, 7.636, 15.614], [3.723, 2.417, 15.914], [1.873, 3.093, 15.419], [9.969, 7.372, 12.882], [1.06, 6.083, 18.244], [1.562, 0.908, 15.783], [8.601, 5.903, 13.967], [0.768, 9.7, 14.691], [6.788, 7.337, 13.764], [9.207, 6.866, 16.008], [2.361, 6.633, 13.762], [5.065, 0.289, 18.081], [4.718, 4.315, 15.909], [6.817, 8.595, 16.713]]}, "structure_after_r2SCAN": {"cell_angstrom": [10.5, 10.5, 29.0], "elements": "O Si O O O O O O O O O O O Si Si Si O O Si Si O O O O Si Si O Si Si O Si O Si O O O O Si O Si Si O O O Si O O O O O Si O O O O O O O Si O Si O Si O O Si Si Si Si O O O Hf O O Hf Hf O O O O O O O O O O O O Hf O O O Hf O Hf O O O O O O Hf O Hf O O Hf Hf Hf O O Hf O O O Hf Hf O O O O Hf O Hf Hf O Hf O Hf O Hf O O Hf Hf O O O Hf O O O Hf Tb Sc O O Tb O O O Sc O O O Tb Tb O O Tb O Tb O", "tags": "01100111000100001100110111110001100100111000001010010110000111100011001111121122222111212221111211212221112211212222112211212122112221122211121211111111111111111111", "positions_angstrom": [[9.02, 7.674, 6.015], [10.021, 7.662, 11.28], [3.06, 6.99, 10.694], [6.569, 7.898, 8.624], [5.704, 0.952, 7.666], [2.049, 8.466, 18.022], [9.596, 4.779, 12.469], [2.431, 1.935, 9.416], [7.184, 9.766, 6.077], [5.627, 4.313, 5.448], [6.888, 3.154, 7.333], [1.193, 3.383, 11.371], [9.786, 10.264, 5.974], [10.114, 6.482, 6.353], [3.222, 9.884, 6.295], [6.782, 3.162, 5.705], [0.057, 9.193, 11.17], [9.515, 2.206, 11.908], [4.653, 4.762, 6.714], [9.652, 3.538, 5.989], [5.591, 6.167, 10.304], [0.588, 6.65, 10.494], [3.261, 10.345, 7.847], [5.84, 2.753, 9.692], [4.593, 7.11, 11.134], [1.974, 6.294, 9.711], [2.249, 9.946, 10.209], [1.516, 9.716, 11.634], [9.175, 4.836, 8.611], [6.327, 1.685, 5.214], [5.993, 0.391, 6.142], [7.133, 9.905, 10.214], [0.075, 1.552, 13.011], [0.166, 2.249, 5.848], [3.303, 5.57, 6.29], [6.22, 2.752, 17.065], [5.41, 5.811, 7.68], [2.508, 6.942, 6.707], [2.1, 8.761, 12.814], [5.194, 2.345, 11.133], [7.816, 8.716, 9.35], [2.224, 7.022, 8.299], [3.272, 8.268, 6.214], [9.987, 6.098, 7.945], [8.67, 9.215, 6.505], [1.891, 0.118, 5.673], [8.632, 7.728, 10.39], [4.352, 3.371, 7.551], [4.921, 0.726, 11.003], [10.084, 5.055, 5.542], [0.534, 0.724, 6.377], [9.686, 4.16, 9.954], [1.067, 7.062, 5.995], [1.306, 0.642, 12.425], [6.193, 2.651, 12.319], [8.748, 9.251, 8.127], [8.274, 3.358, 5.133], [9.363, 3.619, 7.572], [5.638, 2.512, 8.139], [3.788, 3.178, 11.232], [5.951, 10.013, 11.337], [5.083, 8.62, 11.304], [10.093, 3.713, 11.434], [4.597, 10.316, 5.574], [0.81, 0.624, 8.006], [6.348, 6.304, 8.88], [2.435, 3.266, 10.341], [5.479, 6.396, 13.869], [2.168, 0.381, 8.896], [7.698, 5.417, 8.875], [6.562, 10.252, 12.807], [2.313, 4.708, 9.542], [0.221, 7.542, 17.197], [10.336, 0.374, 19.227], [7.134, 8.545, 20.237], [1.908, 0.764, 23.375], [1.788, 9.748, 19.639], [4.91, 7.616, 18.51], [3.657, 7.162, 23.806], [3.657, 9.969, 23.747], [7.156, 9.971, 23.755], [7.159, 1.913, 23.805], [3.658, 4.72, 23.752], [6.8, 0.606, 15.32], [7.072, 6.108, 19.331], [0.599, 2.729, 13.927], [8.898, 4.767, 21.799], [3.806, 5.658, 17.304], [8.906, 7.488, 21.991], [8.907, 0.766, 23.377], [5.406, 10.015, 21.794], [7.423, 0.112, 18.992], [2.708, 4.73, 14.735], [5.499, 9.432, 19.524], [0.246, 8.596, 20.223], [1.908, 6.014, 23.379], [3.913, 9.4, 15.891], [8.974, 4.943, 17.823], [8.897, 10.015, 21.793], [2.158, 0.762, 18.371], [7.156, 4.722, 23.76], [5.407, 4.766, 21.798], [5.409, 0.765, 23.379], [9.099, 7.888, 18.415], [5.123, 5.564, 18.893], [3.632, 9.13, 20.186], [3.657, 1.91, 23.805], [0.158, 3.351, 22.279], [0.251, 1.08, 17.418], [1.611, 4.329, 18.921], [1.905, 4.762, 21.797], [8.805, 1.846, 17.137], [3.66, 8.6, 22.276], [1.908, 2.236, 21.988], [5.408, 7.487, 21.994], [1.905, 10.011, 21.792], [3.48, 7.649, 16.868], [8.593, 4.785, 19.796], [0.155, 9.97, 23.745], [0.158, 7.162, 23.805], [10.401, 9.594, 16.69], [1.117, 3.093, 17.348], [0.158, 8.599, 22.275], [7.327, 3.441, 20.072], [7.158, 3.356, 22.282], [8.919, 9.481, 19.727], [7.159, 7.164, 23.808], [3.658, 3.351, 22.279], [0.055, 3.826, 20.044], [7.627, 6.963, 17.397], [0.159, 1.911, 23.804], [8.906, 6.016, 23.382], [5.41, 2.238, 21.993], [6.394, 5.303, 17.037], [7.982, 3.675, 16.723], [5.409, 6.015, 23.383], [8.908, 2.239, 21.991], [0.156, 4.72, 23.75], [4.426, 7.009, 14.97], [6.841, 0.897, 17.27], [3.591, 4.345, 19.552], [1.908, 7.485, 21.99], [8.298, 3.701, 14.833], [7.157, 8.605, 22.279], [5.89, 9.215, 14.766], [3.408, 0.658, 16.786], [4.432, 6.411, 12.604], [6.05, 4.959, 14.181], [7.625, 1.716, 13.587], [9.646, 0.498, 13.837], [1.622, 7.534, 15.556], [3.71, 2.338, 15.822], [1.853, 3.018, 15.377], [9.969, 7.324, 12.865], [1.04, 6.013, 18.196], [1.534, 0.868, 15.75], [8.508, 5.856, 13.932], [0.775, 9.644, 14.659], [6.739, 7.379, 13.692], [9.142, 6.8, 15.954], [2.287, 6.545, 13.684], [5.039, 0.23, 18.026], [4.715, 4.251, 15.807], [6.793, 8.568, 16.655]]}, "notes_on_the_results": {"known_limit": "Where our DFT code holds a lanthanide's 4f shell in the core, it uses pslibrary's PAW files with an added f projector. That projector was set by agreement with VASP, so a repeat in VASP isn't wholly independent. "}, "run_times": ["melt and quench of 2 cells with the learned potential PET-MAD, 64 runs (164 atoms): 1,965 to 4,419 s each on 4 vCPUs (AMD EPYC, Intel Xeon).", "r²SCAN relaxation in our DFT code, 128 runs (164 atoms): 109 to 863 s each on 16 vCPUs (AMD EPYC, Intel Xeon).", "HSE06 single point in our DFT code, 4 runs (164 atoms): 542 to 845 s each on 16 vCPUs (AMD EPYC, Intel Xeon)."]}